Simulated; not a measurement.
{"formula": "NaAgCeCl6", "space_group": "P-31c", "property": "electric field gradients and quadrupole couplings", "method": {"name": "r²SCAN+rVV10", "program": "dft", "known_error": "In our tests on 74 crystals, 83 quadrupole couplings of various elements lay typically 10% from the measured ones, and within 25% four times in five, though small ones can be far off."}, "notes": ["The gradients are for atoms at rest. Vzz is the tensor's principal value of largest size. A coupling is the size of eQVzz/h, for the isotope's tabulated quadrupole moment Q (Stone, IAEA, INDC(NDS)-0833, 2021).", "Spin–orbit coupling is left out, which can move the gradients at and beside Ce. In our tests it moved some heavy elements' by next to nothing, and Bi's in Bi₂Se₃ by over half.", "The remaining notes are on the crystal's structure and ground state.", "r²SCAN+rVV10 puts Cu's and Ag's filled d levels too high, so such a compound's gap is typically 1 to 2 eV too narrow, and can close."], "structure": {"cell": {"a": 6.678, "c": 12.339}, "sites": [["Na", "2b", 0, 0, 0], ["Ag", "2c", "1/3", "2/3", 0.25], ["Ce", "2d", "2/3", "1/3", 0.25], ["Cl", "12i", 0.0093, 0.3476, 0.6257]], "relaxed_in": "r²SCAN+rVV10", "starting_structure": "a calculated one from the Alexandria database"}, "values": {"sites": {"Na": {"Vzz_1e21_V_per_m2": 0.0}, "Ag": {"Vzz_1e21_V_per_m2": 0.81, "asymmetry": 0.0}, "Ce": {"Vzz_1e21_V_per_m2": -2.27, "asymmetry": 0.0}, "Cl": {"Vzz_1e21_V_per_m2": -4.99, "asymmetry": 0.3, "Vzz_axis": "at 87° to its shortest bond (to Ce)", "isotope": "35Cl", "quadrupole_coupling_size_MHz": 9.87, "highest_NQR_line_MHz": 5.01}}}, "ground_state": {"method": "r²SCAN+rVV10", "program": "dft", "energy_above_hull_meV_per_atom": 9, "magnetic_order": "none"}, "notes_on_the_results": {"notes": ["By Löwdin's projections, Cl's p orbital along the axis of Vzz holds 1.87 electrons, and the two across it 1.79 each on average. These counts move charge from anions to cations, so they compare only between sites with like neighbours, and to about 0.03 electron. In our tests an imbalance of under 0.2 electron followed the gradient poorly.", "At Na, Vzz is under 0.005 in size, and is counted as zero."]}, "run_times": {"this_property": ["r²SCAN+rVV10 single point with electric field gradients (18 atoms, 108 k-points): 30 s on 16 vCPUs (Intel Xeon).", "r²SCAN+rVV10 single point (18 atoms, 108 k-points): 28 s on 16 vCPUs (Intel Xeon).", "Together these used 15 vCPU-minutes."]}}